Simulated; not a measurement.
{"formula": "Co4Ni4Ir", "space_group": "I4/mmm", "property": "magnetocrystalline anisotropy and orbital moments", "method": {"name": "r²SCAN with spin–orbit coupling, in the projected form, by second variation, summed by tetrahedra, without the spins' canting", "program": "dft", "known_error": "On 20 ferromagnetic metals in our tests, given their measured structures and orders, it had the measured easy direction for 16 and the anisotropy constant within a factor of two for 10, but another order can reverse its sign. r²SCAN has no unique form for spins that can tilt. On 60 random magnets with small cells, in the DFT code but with smearing, older PAW data and coarser k-meshes, the spin–orbit part in its multicollinear form, which we trust less, differed from the projected form's by a median of 21%, and had the other sign for 6."}, "notes": ["With so heavy an element, second variation can be a third off a self-consistent result.", "The anisotropy is for 0 K, and includes the dipolar energy. We haven't tested the orbital moments against measurements.", "The remaining notes are on the crystal's structure and ground state.", "r²SCAN puts the magnetic metals Cr, Fe and Co too low in energy beside many of their compounds, so one that has been made can seem unstable, most of all where that element is among its competing phases.", "The magnetic orders were compared without spin–orbit coupling, which is strong on Ir, and can change which is lowest.", "r²SCAN can give a metal moments that are too large, or that the real one lacks, and can choose the wrong order."], "structure": {"cell": {"a": 7.461, "c": 3.59}, "sites": [["Co", "8i", 0.3397, 0, 0], ["Ni", "8h", 0.3298, 0.3298, 0], ["Ir", "2a", 0, 0, 0]], "relaxed_in": "r²SCAN", "starting_structure": "a calculated one from the Alexandria database"}, "values": {"anisotropy_constant_MJ_per_m3": -1.08, "anisotropy_energy_meV_per_magnetic_atom": -0.084, "easy_plane_at_right_angles_to": "c", "direction_is_clear_of_the_k_point_error": true, "field_that_turns_it_out_of_the_plane_T": 2.1, "spin_magnetisation_T": 1.3, "orbital_moments_μB": {"spins along c": {"Co": 0.085, "Ni": 0.05, "Ir": 0.12}, "spins along a": {"Co": 0.081, "Ni": 0.038, "Ir": 0.129}}}, "ground_state": {"method": "r²SCAN", "program": "dft", "energy_above_hull_meV_per_atom": 26, "magnetic_order": "ferromagnetic"}, "notes_on_the_results": {"notes": ["Spin–orbit coupling is added to the collinear state by second variation. In r²SCAN the spin moments within atomic spheres are Co 2.02, Ni 0.77, Ir 0.77 μB. The magnetic atoms are taken to be those of Co and Ni.", "The spins lie in the plane at right angles to c. Along c they cost 0.084 meV per magnetic atom more, so K = −1.08 MJ/m³, to within about 0.16 from the k-points and how they are summed.", "In meV per magnetic atom, the energy along a less that along c is made of −0.074 from spin–orbit coupling in second variation with smearing, −0.013 from removing the smearing and +0.003 from the dipolar fields between the atoms (without a sample's shape). Half the change in each element's spin–orbit energy is Co +0.127, Ni −0.051, Ir −0.113. That splits what two elements cause together equally between them, and would add up to the first part if second order were exact. Here the shares add up to −0.037, which is far from it, so they are at best a rough guide to which element causes the anisotropy.", "Orbital moments are means over a site's atoms, projected on orthogonalised (Löwdin) atomic orbitals, in second variation, and positive where parallel to the atom's spin.", "As a magnet it has no easy axis, and so no magnetic hardness.", "The dipolar part is summed over the spin density of the run without spin–orbit coupling. It leaves out each atom's field on itself, taking an atom to be all the points that lie nearest to it.", "In its projected form, r²SCAN sees the spin density only along the direction that is being tested, so a tilt of the spins away from that direction has no exchange field. Symmetry lets the spins cant when they lie along some of these directions. The projected form leaves out the energy of that canting, which can exceed the whole anisotropy, and reverse its sign.", "By the DFT code's own check, second variation's spin–orbit part may be off even in sign, through terms of higher order in the coupling or too coarse a k-mesh.", "The finest k-mesh has 10,125 points. The directions' energies are summed on it by tetrahedra, which have no smearing but converge more slowly with the k-mesh. The density, the spin and orbital moments and the elements' shares have a Gaussian smearing of 0.1 eV. The PAW data and the cutoff, of 627 eV, are the defaults of the DFT code."]}, "run_times": {"this_property": ["r²SCAN single point (9 atoms, 375 k-points, spin-polarised): 22 s on 4 vCPUs (Intel Xeon).", "NumPy and SciPy, dipolar sum over the spin density: 4 s on 4 vCPUs (Intel Xeon).", "r²SCAN single point with force-theorem magnetic anisotropy, continued from the converged state, 2 runs (9 atoms, 375 k-points, spin-polarised): 3.3 min (3,000-point k-mesh for the non-self-consistent bands) and 6.9 min (10,125-point k-mesh for the non-self-consistent bands) on 4 vCPUs (Intel Xeon).", "Together these used 43 vCPU-minutes."]}}